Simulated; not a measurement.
{"formula": "AgZnVO4", "space_group": "I-4", "property": "point defect", "of": {"defect": "Sr on Ag's site"}, "method": {"name": "r²SCAN supercell at one k-point, searched from several starting structures in PBEsol, corrected for its size, and set against HSE06's band edges", "program": "VASP 6.6.1, with our DFT code for the band edges and the permittivity, and pydefect 0.10.1 for the correction"}, "notes": ["Charges from +1 to −1 were calculated, in a supercell of 56 atoms whose images lie 10.2 Å apart. There, at one mean-value k-point, away from Γ, VASP relaxed eleven defect structures with PBEsol, and then, with r²SCAN, the best at each charge that the defect held. A relaxation stops, often at its first step in the second functional, once it is predicted to gain under 4 meV more in the first or 8 meV in the second, and that gain is counted. One that runs out of steps may have up to 50 meV left. The size correction (after Kumagai and Oba) uses a static permittivity of 7.2 to 9.7 by axis.", "Only the nearest neighbours are listed, so longer bonds may be left out. In such a compound of V, HSE06's gap may be too wide as well as too narrow, and the levels' depths err with it. The edges' error also passes into the formation energies of charged states, and of those with a shallow or localised carrier.", "The remaining notes are on the crystal's structure and ground state.", "r²SCAN puts Cu's and Ag's filled d levels too high, so such a compound's gap is typically 0.8 to 1.5 eV too narrow, and can close."], "caution": "Some of these results are doubtful; see the notes after them.", "structure": {"cell": {"a": 5.113, "c": 8.162}, "sites": [["Ag", "2a", 0, 0, 0], ["Zn", "2b", 0, 0, 0.5], ["V", "2c", 0, 0.5, 0.25], ["O", "8g", 0.1582, 0.2746, 0.3704]], "relaxed_in": "r²SCAN", "starting_structure": "a calculated one from the Alexandria database"}, "values": {"host_band_gap_eV": 3.77, "stable_charges": [1, 0], "further_charges_may_be_stable": true, "transition_levels": [{"charges": "+1/0", "above_valence_band_eV": 2.92, "below_conduction_band_eV": 0.85, "kind": "electron localised at the defect"}], "formation_energy_with_fermi_level_at_valence_band_top_eV": {"+1": -0.69, "0": 2.23}, "formation_energy_with_fermi_level_in_mid_gap_eV": 1.19, "growth_for_these_energies": {"chemical_potentials_from_elements_at_0_K_eV": {"Sr": -6.97, "Ag": 0.0}, "in_equilibrium_with": ["the phases into which the crystal would decompose, in its place", "elemental Ag", "solid Ag₃VO₄ from the Materials Project", "solid Zn₃V₂O₈ from the Materials Project", "solid Zn₂V₂O₇ from the Materials Project", "solid SrZnV₂O₇ from the Materials Project"]}, "unpaired_electrons": {"+1": 0, "0": 1}, "capture_of_a_carrier": {"charge_before": 0, "captures": "hole", "zero_phonon_line_eV": 2.92, "relaxation_energy_eV": 0.65, "mean_phonon_energy_meV": 77, "huang_rhys_factor": 8.4, "classical_barrier_to_nonradiative_capture_eV": 1.99, "emission_peak_if_radiative_eV": 2.27, "emission_width_at_300_K_eV": 0.55}}, "ground_state": {"method": "r²SCAN", "program": "our DFT code", "energy_above_hull_meV_per_atom": 19, "magnetic_order": "none"}, "notes_on_the_results": {"notes": ["Aligned by the mean electrostatic potential, HSE06's valence-band top lies 0.79 eV below r²SCAN's, and its conduction-band bottom 0.55 eV above r²SCAN's, whose gap is 2.43 eV with the supercell's settings. Unless it is said below, a deep level stays put while those edges move, so its depth changes by that edge's shift.", "At the level (+1/0) the electron is localised on a single V (one with 4 O neighbours). Its energy is taken from the orbital that it fills, in the distorted cell with that orbital empty, since r²SCAN would spread it out, and moves with the conduction-band bottom from r²SCAN to HSE06. It isn't known whether the defect can turn negative, since no starting structure put a second electron into the first one's distortion.", "At a charge of +1, it has 6 O at 2.44 to 2.85 Å, where Ag had 4 O at 2.35 Å, and lies 0.3 Å off the site. At a charge of 0 the defect has the localised electron. 75% of its orbital is on one V. The V's 4 bonds to O, of 1.71 to 1.74 Å, lengthen by between 0.04 and 0.08 Å.", "By these energies the crystal can't form from O₂ at 1000 K and 1 bar (−1.10 eV for O), so, of the growths that its competing phases allow, the one that needs the least of that gas is taken, whether or not it is the best. These energies put the crystal 19 meV per atom above its competing phases of other formulas, which is within the functional's error, so it is taken as level with them, which narrows the chemical potentials' range or fixes them.", "At a charge of 0 the defect can capture a hole from the valence-band top, which frees 2.92 eV. The atoms then move, by 2.5 amu^½ Å in mass-weighted distance, and give 0.65 eV to phonons, so the emission peaks at 2.27 eV. Of that relaxation, 0.25 eV is the correction for the cell's size, mostly for the ions' polarisation beyond it. The motion and its forces are only those within the cell. By the forces that set off that motion, the phonons' mean energy is 77 meV, and so the Huang–Rhys factor is 8.4. That makes the band 0.53 eV wide at half its height in the cold, and 0.55 eV at 300 K. The two states' parabolas cross 2.0 eV up, which is the classical barrier to capture without light. Any error in HSE06's gap passes into these energies. Stiff modes rule the phonons' mean energy, so the Huang–Rhys factor is a lower bound. The hole is taken from its band's edge, though by this method it first traps itself in this crystal, by 0.53 eV, which would lower the zero-phonon line by as much. In our tests in GaN, this method's emission peaks were 0.15 to 0.9 eV too low.", "At a charge of −1 the extra electrons spread widely from each of the search's usual starting structures that settled in PBEsol, whose conduction band lies too low. So four distorted starting structures were relaxed again at a k-point where that band lies 0.24 eV higher. None gave a settled structure with those electrons localised in the gap. A DX centre isn't ruled out.", "By this method an electron also traps itself in the perfect crystal, by 0.17 eV, so no more than the rest of its depth binds it to the defect.", "With the Fermi level less than 0.69 eV above the valence-band top its energy is below zero, so it would form until it had pushed the Fermi level back."], "on_the_method": {"known_error": "Twenty donors' levels were 0.15 eV from measured ones on average, but the seven deeper than 0.1 eV were 0.4 off and the worst 1.4; formation energies were 0.5 eV off for Schottky and Frenkel pairs, nearly all in halides, and a like calculation of neutral oxygen vacancies was 0.8 eV off."}}, "run_times": {"this_property": ["Our DFT code, r²SCAN single point (7 atoms, 5×5×5 k-mesh): 8 s on 4 vCPUs (Intel Xeon).", "Our DFT code, HSE06 single point with band energies (7 atoms, 5×5×5 k-mesh, bands at 3 k-points): 27 s on 16 vCPUs (AMD EPYC).", "Our DFT code, r²SCAN single point with band energies (7 atoms, 6×6×6 k-mesh, bands at 4 k-points): 11 s on 4 vCPUs (Intel Xeon).", "Our DFT code, r²SCAN DFPT Γ-point phonons, permittivity and Born charges with their ground state (7 atoms, 128 k-points, further k-points of its own for the field's response): 17 s on 16 vCPUs (AMD EPYC).", "pydefect, finite-size charge corrections, 19 runs: 2 to 4 s each on 4 vCPUs, summing to 50 s.", "Its runs, timed or not, include those on the perfect crystal, and any on an element, but not those behind its hull of competing phases."]}}